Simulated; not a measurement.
{"formula": "Ba6Ga5N", "space_group": "R-3c", "property": "surface energy and work function", "of": {"face": "(1 0 -1 1)", "termination": "half a plane of N, with Ga at 0.34 Å beneath it as cut"}, "method": {"name": "r²SCAN on a slab", "program": "dft", "known_error": "In our r²SCAN tests, work functions were 0.2 eV too low on average and up to 0.7 (37 faces of 16 crystals), and five elements' mean surface energies within 21% of measurement; compounds' are untested."}, "notes": ["The surface stress is rough: in our test on one face of a metal, it went from 0.8 to 1.9 N/m with the mesh and the thickness.", "The cut leaves half of one plane on each side, and a face that ends in a whole plane can have very different values.", "The cut breaks 14.3 Ba–Ga (3.47 to 3.63 Å) and 2.7 Ba–N (2.73 Å) bonds per nm², for the two new faces together.", "The slab is bare and stoichiometric. A learned potential (PET-OMat) chose its cut and starting positions, from which r²SCAN relaxed it. A reconstruction may have been missed, and no other thickness was tried."], "caution": "Some of these results are doubtful; see the notes after them.", "values": {"surface_energy_J_per_m2": 0.58, "work_function_eV": 2.21, "tensile_surface_stress_averaged_over_directions_N_per_m": 0.3, "outer_atoms_move_out_from_slab_middle_A": {"N": -0.14}}, "structure": {"cell": {"a": 7.904, "c": 41.942}, "sites": [["Ba", "36f", 0.0082, 0.4426, 0.2025], ["Ga", "12c", 0, 0, 0.1983], ["Ga", "18e", 0.8002, 0, 0.25], ["N", "6b", 0, 0, 0]], "relaxed_in": "r²SCAN", "starting_structure": "a calculated one from the Materials Project", "slab": {"atoms": 96, "thickness_A": 13.5, "surface_cell": {"a": 14.71, "b": 15.81, "gamma": 74.4}}}, "ground_state": {"method": "r²SCAN", "program": "dft", "energy_above_hull_meV_per_atom": 0, "magnetic_order": "none"}, "notes_on_the_results": {"notes": ["Relaxing forms new Ba–N bonds of 2.61 Å in place of severed ones.", "It moves Ba atoms by up to 3.8 Å, so the values are of a face that has rearranged, and may no longer end as it was cut.", "Another cut of this face gives 0.63 J/m², as the mean of its two sides.", "Another cut of this face gives 0.65 J/m², as the mean of its two sides."]}, "run_times": {"this_property": ["The learned potential PET-OMat, first guess at the structure, which DFT may not use (24 atoms): 8 s on 4 vCPUs (AMD EPYC).", "The learned potential PET-OMat, screening and relaxations of candidate slabs, 3 runs (at most 112 atoms): from 79 s (1 face) to 6.0 min (12 faces) on 16 vCPUs, summing to 9.6 min.", "r²SCAN relaxation in a fixed cell, 5 runs (cell with vacuum): from 47 s (48 atoms, 15 k-points, 6 steps) to 6.6 min (96 atoms, 9 k-points, 17 steps) on 16 vCPUs, summing to 15 min.", "r²SCAN single point, 9 runs: from 61 s (48 atoms, 28 k-points, cell with vacuum) to 7.0 min (96 atoms, 16 k-points, cell with vacuum) on 16 vCPUs, summing to 24 min.", "Together these used 13 vCPU-hours.", "These runs were for 5 cuts of its faces together."]}}